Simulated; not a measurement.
{"material": "amorphous SiO₂/largely crystalline HfO₂ with an oxide layer of 50% Al and 50% Ge", "family": "dipole layers between amorphous silica and largely crystalline hafnia", "design": {"dopant": "Ge", "codopant": "Al", "share": 50}, "added_cations_1e14_per_cm2": {"Al": 3.63, "Ge": 3.63}, "method": "Learned potentials made this structure. NEP89 quenched the two films, and PET-MAD relaxed them, and then, with every mass set to 25 u, melted the middle of the stack at 5000 K, held it at 3200 K for 4.5 ps, cooled it to 1400 K in 9 ps and then to 100 K, and relaxed it. r²SCAN at 500 eV (PAW, Γ point, dipole correction) then relaxed it for up to 12 steps, towards 0.12 eV/Å. Atoms tagged 0 stayed where the potentials put them, and those tagged 2 moved as one body. The undoped stacks' and crystalline oxides' values were calculated beforehand in the DFT code, with the same PAW files. A threshold shift is the vacuum step of a blank, which is the same stack with a layer of HfO₂, less this stack's.", "check_against_measurements": "This method missed its check: for six elements, differences between mean shifts were 0.32 V off, where 0.25 was allowed and predicting no change gives 0.44. That supports a large change's direction, and not its size. The other quantities are unchecked. Measured with Al alone, in other stacks: +40 mV for each 10¹⁴/cm² (Suarez-Segovia et al., IEEE Electron Device Letters), and +0.12 V for 0.56 nm of its oxide (Zheng et al., IEEE Transactions on Electron Devices, 2022). No measured shift was compared for Ge.", "limits": "There is no silicon channel, gate metal or fixed charge, and the layer was put at the interface by hand. The potentials have no explicit long-range electrostatics. PET-MAD's energies favour large dipoles more than r²SCAN's do, so it probably exaggerates differences between layers. The slab's free faces can set its gap. The melt's height is fixed by an assumed volume for each oxide, which the added thickness mostly repeats.", "note": "This is one small glass. Its step scatters from glass to glass by 0.6 to 1.2 V, depending on the layer, so only the mean of many is a prediction. A state's shares are as the DFT code divides it among the atoms, and another division would give other shares.", "zero_of_the_shifts": "The blank only adds HfO₂ to HfO₂, which should shift nothing, yet its vacuum step lies 0.26 ± 0.05 V from that of the stack with no layer, for an unknown cause. So the zero of these shifts is unsure by about that much, and those from the blank were mostly more negative than the measured ones.", "threshold_shift_of_all_cells_V": {"mean": 0.237, "standard_error": 0.084, "cells": 124, "mean_from_the_stack_with_no_layer": 0.502}, "r2SCAN": {"vacuum_step_hafnia_less_silica_eV": -2.426, "slab_gap_eV": 3.51, "highest_filled_state_shares": {"Si": 0.02, "O": 0.95, "Hf": 0.01, "Al": 0.01, "Ge": 0.0}, "lowest_empty_state_shares": {"Si": 0.0, "O": 0.51, "Hf": 0.25, "Al": 0.0, "Ge": 0.23}, "threshold_shift_V": 0.024, "largest_force_left_eV_per_angstrom": 0.106, "dopants": {"Al": {"effective_coordination_number": 4.13, "oxygen_bond_angstrom": 1.777, "share_of_its_oxygens_on_Si": 0.33, "share_of_its_oxygens_on_Hf": 0.67}, "Ge": {"effective_coordination_number": 3.9, "oxygen_bond_angstrom": 1.76, "share_of_its_oxygens_on_Si": 0.13, "share_of_its_oxygens_on_Hf": 0.67}}, "Si_O_Si_bridges": 42, "oxygens_on_one_Si": 12, "O_O_bonds": 0}, "structure_from_the_learned_potentials": {"cell_angstrom": [10.5, 10.5, 29.0], "elements": "Si O O O O O Si Si Si O O Si O O O O Si O Si O O Si Si O O O Si O O Si O O Si Si O Si O Si O O Si Si Si O O O O O Si O O O O O O O O O Si O O O Si O Si O Si O O O Si O Hf Hf Hf O O O O O O O O O O O O Hf Hf Hf O O Hf Hf Hf O Hf Hf O Hf Hf O O O O O Hf O O O Hf Hf O Hf O O O Hf O Hf O O O O O O O O Hf O O O O O O Hf Hf Hf O Hf O O O O Al Ge O O O Ge O O O O Ge O O Al O Al O O O Al Ge O", "tags": "1110001011101001010110000001010001111000110010010101001010110110100101012222112221122111111211222121212111221111211122122111122222122121222111221111111111111111111111", "positions_angstrom": [[9.26, 5.266, 11.488], [8.97, 5.433, 9.914], [4.171, 9.965, 9.791], [1.648, 9.165, 5.689], [3.771, 7.743, 5.311], [7.476, 1.032, 5.952], [3.051, 1.917, 12.056], [8.667, 5.42, 8.365], [6.392, 4.927, 11.9], [1.9, 0.811, 12.294], [5.807, 3.742, 10.969], [5.131, 8.196, 6.098], [10.357, 9.527, 12.609], [7.151, 5.95, 8.245], [3.136, 3.356, 7.254], [6.274, 6.458, 11.249], [9.757, 3.975, 6.343], [9.558, 6.685, 12.198], [4.71, 3.02, 7.226], [3.689, 1.986, 10.585], [1.84, 4.23, 9.595], [0.182, 9.459, 6.305], [2.316, 7.725, 6.007], [6.136, 0.165, 7.974], [9.752, 8.157, 5.968], [8.655, 4.036, 7.531], [6.038, 0.501, 6.414], [2.018, 9.084, 11.156], [9.465, 2.635, 5.537], [1.526, 4.376, 11.234], [4.958, 1.707, 6.288], [1.26, 6.576, 5.588], [10.224, 6.617, 6.152], [3.541, 8.835, 10.781], [4.459, 1.727, 12.876], [5.229, 2.407, 10.298], [6.252, 2.167, 15.396], [5.891, 5.716, 7.256], [1.317, 1.88, 8.556], [0.708, 3.971, 7.06], [5.766, 10.262, 9.505], [1.834, 5.707, 13.768], [0.189, 0.71, 8.714], [9.818, 6.382, 7.724], [4.667, 8.553, 11.949], [0.458, 9.828, 7.881], [9.933, 0.17, 5.589], [6.156, 1.064, 10.418], [9.016, 1.282, 6.305], [2.318, 3.331, 12.185], [6.062, 6.858, 6.082], [0.143, 0.322, 10.287], [9.345, 1.273, 7.926], [4.539, 5.926, 8.148], [3.563, 7.431, 9.982], [2.402, 7.455, 7.617], [7.122, 8.607, 12.653], [9.585, 5.311, 5.414], [0.906, 10.196, 11.608], [1.842, 5.74, 12.106], [4.741, 8.423, 7.669], [1.027, 4.462, 14.478], [0.774, 10.258, 15.975], [5.104, 2.772, 8.77], [6.167, 8.059, 11.424], [5.697, 9.625, 5.592], [1.774, 3.389, 8.125], [10.444, 4.157, 11.497], [5.662, 4.224, 6.656], [1.02, 7.074, 14.311], [3.788, 7.325, 8.424], [6.521, 8.913, 10.077], [4.347, 4.56, 23.249], [7.847, 9.813, 23.267], [6.096, 1.896, 22.152], [7.847, 0.781, 21.875], [2.479, 7.395, 20.084], [9.027, 3.17, 15.56], [6.098, 8.519, 23.637], [4.348, 3.308, 21.664], [7.85, 8.562, 21.682], [8.038, 7.68, 17.925], [0.96, 5.2, 18.55], [6.094, 5.708, 23.682], [6.093, 0.462, 23.688], [5.074, 3.027, 17.834], [3.842, 5.47, 18.783], [9.561, 6.244, 18.417], [4.345, 8.16, 19.523], [7.392, 6.906, 16.109], [6.157, 7.413, 20.055], [4.347, 0.78, 21.867], [9.581, 7.974, 13.706], [0.727, 3.406, 19.518], [4.346, 9.815, 23.264], [0.846, 0.782, 21.868], [0.846, 4.562, 23.255], [9.406, 0.95, 18.427], [4.349, 8.56, 21.681], [5.975, 1.021, 18.454], [7.845, 4.56, 23.253], [7.815, 8.857, 15.142], [2.597, 0.465, 23.685], [6.002, 2.122, 20.096], [5.782, 9.88, 19.589], [2.506, 6.675, 16.602], [2.598, 7.15, 22.162], [9.593, 3.268, 23.628], [9.667, 2.072, 20.083], [9.332, 4.575, 19.694], [4.617, 3.844, 19.649], [0.89, 8.711, 19.45], [9.6, 8.521, 23.638], [7.651, 8.837, 19.524], [9.593, 7.352, 20.057], [7.953, 4.602, 12.155], [7.847, 6.036, 21.869], [9.596, 1.899, 22.156], [4.163, 0.765, 17.481], [9.598, 7.152, 22.163], [2.598, 5.709, 23.682], [2.644, 2.829, 19.78], [7.669, 0.002, 18.038], [9.586, 9.86, 19.682], [0.417, 7.662, 17.728], [2.598, 3.269, 23.62], [0.842, 3.308, 21.671], [9.598, 0.464, 23.689], [2.597, 1.898, 22.151], [7.846, 3.309, 21.667], [2.427, 3.717, 16.954], [9.596, 5.709, 23.683], [0.848, 6.033, 21.868], [4.601, 8.428, 17.604], [0.847, 8.559, 21.681], [7.306, 3.61, 16.369], [0.847, 9.815, 23.263], [6.097, 7.151, 22.161], [6.096, 3.267, 23.622], [0.468, 3.059, 15.72], [6.429, 4.69, 19.743], [0.369, 10.437, 17.536], [4.348, 6.034, 21.864], [2.597, 8.521, 23.635], [5.0, 5.777, 14.55], [4.919, 1.434, 14.52], [5.7, 7.41, 14.81], [2.63, 9.594, 18.946], [3.322, 5.744, 14.323], [2.513, 5.37, 17.661], [10.467, 8.989, 15.392], [2.226, 9.416, 16.08], [5.182, 10.185, 14.597], [6.098, 5.201, 15.882], [7.82, 3.671, 19.801], [7.754, 2.606, 18.254], [0.75, 1.163, 15.226], [1.255, 7.746, 16.004], [5.625, 4.862, 13.267], [3.428, 9.673, 17.349], [8.837, 6.528, 14.948], [3.474, 2.006, 15.279], [0.15, 2.57, 17.766], [3.678, 2.437, 16.926], [6.343, 8.956, 14.229], [8.263, 5.246, 17.242]]}, "structure_after_r2SCAN": {"cell_angstrom": [10.5, 10.5, 29.0], "elements": "Si O O O O O Si Si Si O O Si O O O O Si O Si O O Si Si O O O Si O O Si O O Si Si O Si O Si O O Si Si Si O O O O O Si O O O O O O O O O Si O O O Si O Si O Si O O O Si O Hf Hf Hf O O O O O O O O O O O O Hf Hf Hf O O Hf Hf Hf O Hf Hf O Hf Hf O O O O O Hf O O O Hf Hf O Hf O O O Hf O Hf O O O O O O O O Hf O O O O O O Hf Hf Hf O Hf O O O O Al Ge O O O Ge O O O O Ge O O Al O Al O O O Al Ge O", "tags": "1110001011101001010110000001010001111000110010010101001010110110100101012222112221122111111211222121212111221111211122122111122222122121222111221111111111111111111111", "positions_angstrom": [[9.185, 5.239, 11.489], [8.969, 5.447, 9.915], [4.187, 9.97, 9.791], [1.648, 9.165, 5.689], [3.771, 7.743, 5.311], [7.476, 1.032, 5.952], [2.982, 2.003, 12.025], [8.667, 5.42, 8.365], [6.326, 4.958, 11.875], [1.812, 0.924, 12.313], [5.663, 3.782, 10.992], [5.131, 8.196, 6.098], [10.317, 9.553, 12.575], [7.151, 5.95, 8.245], [3.136, 3.356, 7.254], [6.313, 6.485, 11.196], [9.757, 3.975, 6.343], [9.403, 6.656, 12.242], [4.71, 3.02, 7.226], [3.615, 1.984, 10.55], [1.79, 4.263, 9.581], [0.182, 9.459, 6.305], [2.316, 7.725, 6.007], [6.136, 0.165, 7.974], [9.752, 8.157, 5.968], [8.655, 4.036, 7.531], [6.038, 0.501, 6.414], [2.072, 9.161, 11.25], [9.465, 2.635, 5.537], [1.461, 4.444, 11.207], [4.958, 1.707, 6.288], [1.26, 6.576, 5.588], [10.224, 6.617, 6.152], [3.559, 8.855, 10.791], [4.404, 1.856, 12.834], [5.163, 2.423, 10.302], [6.057, 2.304, 15.48], [5.891, 5.716, 7.256], [1.317, 1.88, 8.556], [0.708, 3.971, 7.06], [5.773, 10.294, 9.505], [1.664, 5.85, 13.724], [0.189, 0.71, 8.714], [9.818, 6.382, 7.724], [4.712, 8.563, 11.941], [0.458, 9.828, 7.881], [9.933, 0.17, 5.589], [6.114, 1.095, 10.441], [9.016, 1.282, 6.305], [2.32, 3.45, 12.15], [6.062, 6.858, 6.082], [0.147, 0.323, 10.283], [9.345, 1.273, 7.926], [4.539, 5.926, 8.148], [3.548, 7.457, 9.986], [2.402, 7.455, 7.617], [7.133, 8.619, 12.676], [9.585, 5.311, 5.414], [0.9, 10.244, 11.62], [1.699, 5.839, 12.063], [4.741, 8.423, 7.669], [0.834, 4.621, 14.438], [0.487, 10.435, 15.95], [5.104, 2.772, 8.77], [6.21, 8.078, 11.398], [5.697, 9.625, 5.592], [1.774, 3.389, 8.125], [10.393, 4.155, 11.515], [5.662, 4.224, 6.656], [0.854, 7.227, 14.249], [3.788, 7.325, 8.424], [6.562, 8.962, 10.079], [4.042, 4.857, 23.245], [7.542, 10.109, 23.263], [5.792, 2.192, 22.148], [7.542, 1.077, 21.87], [2.178, 7.67, 20.074], [8.788, 3.389, 15.606], [5.794, 8.815, 23.632], [4.043, 3.604, 21.66], [7.546, 8.858, 21.677], [7.767, 7.927, 17.923], [0.677, 5.395, 18.474], [5.79, 6.004, 23.677], [5.789, 0.758, 23.684], [4.81, 3.266, 17.801], [3.524, 5.672, 18.771], [9.306, 6.504, 18.406], [4.054, 8.428, 19.515], [7.174, 7.123, 16.102], [5.863, 7.681, 20.051], [4.042, 1.076, 21.863], [9.409, 8.061, 13.63], [0.445, 3.643, 19.506], [4.042, 10.111, 23.26], [0.542, 1.078, 21.863], [0.542, 4.858, 23.25], [9.132, 1.191, 18.426], [4.044, 8.856, 21.676], [5.686, 1.267, 18.437], [7.54, 4.856, 23.248], [7.577, 9.048, 15.186], [2.292, 0.761, 23.681], [5.633, 2.343, 20.086], [5.486, 10.124, 19.561], [2.243, 6.839, 16.524], [2.294, 7.446, 22.157], [9.288, 3.565, 23.623], [9.383, 2.343, 20.078], [9.073, 4.863, 19.722], [4.315, 4.058, 19.629], [0.604, 8.975, 19.42], [9.295, 8.817, 23.633], [7.368, 9.09, 19.507], [9.312, 7.624, 20.04], [7.869, 4.534, 12.103], [7.543, 6.332, 21.865], [9.291, 2.195, 22.152], [3.895, 0.996, 17.436], [9.294, 7.448, 22.158], [2.294, 6.005, 23.678], [2.344, 3.05, 19.824], [7.392, 0.257, 18.058], [9.309, 10.134, 19.696], [0.186, 7.883, 17.712], [2.293, 3.565, 23.615], [0.537, 3.604, 21.666], [9.293, 0.76, 23.684], [2.292, 2.194, 22.146], [7.542, 3.605, 21.663], [2.186, 3.896, 16.898], [9.292, 6.005, 23.678], [0.544, 6.329, 21.864], [4.295, 8.658, 17.597], [0.542, 8.855, 21.676], [7.065, 3.832, 16.405], [0.542, 10.112, 23.259], [5.793, 7.447, 22.156], [5.791, 3.563, 23.617], [0.225, 3.254, 15.708], [6.12, 4.922, 19.767], [0.042, 10.61, 17.504], [4.043, 6.33, 21.859], [2.292, 8.817, 23.63], [4.838, 5.932, 14.478], [4.787, 1.586, 14.498], [5.515, 7.568, 14.733], [2.336, 9.87, 18.923], [3.162, 5.871, 14.264], [2.243, 5.556, 17.604], [10.23, 9.152, 15.334], [1.954, 9.627, 16.072], [5.032, 10.332, 14.508], [5.881, 5.399, 15.86], [7.558, 3.975, 19.801], [7.478, 2.861, 18.307], [0.485, 1.358, 15.226], [1.017, 7.934, 15.945], [5.568, 5.021, 13.25], [3.142, 9.915, 17.333], [8.706, 6.735, 15.05], [3.314, 2.186, 15.186], [-0.086, 2.766, 17.766], [3.471, 2.656, 16.824], [6.186, 9.096, 14.159], [7.98, 5.466, 17.304]]}, "run_times": ["melt and quench of 2 cells with the learned potential PET-MAD, 64 runs (166 atoms): 2,075 to 5,449 s each on 4 vCPUs (AMD EPYC, Intel Xeon).", "r²SCAN relaxation, 128 runs (166 atoms): 101 to 726 s each on 16 vCPUs (AMD EPYC, Intel Xeon).", "HSE06 single point, 4 runs (166 atoms): 355 to 490 s each on 16 vCPUs (AMD EPYC)."]}